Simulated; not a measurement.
{"formula": "WMo2Te2Se4", "space_group": "P3m1", "property": "point defect", "of": {"defect": "Se vacancy", "site": ["Se", "1a", 0, 0, 0.3891]}, "method": {"name": "r²SCAN+rVV10 supercell at one k-point, searched from several starting structures in PBEsol, corrected for its size, and set against HSE06's band edges", "program": "VASP 6.6.1, with our DFT code for the band edges and the permittivity, and pydefect 0.10.1 for the correction", "known_error": "Seven anion vacancies' levels were 0.6 eV from measured ones on average; formation energies were 0.5 eV off for Schottky and Frenkel pairs, nearly all in halides, and a like calculation of neutral oxygen vacancies was 0.8 eV off."}, "notes": ["The remaining notes are on the crystal's structure and ground state.", "Without spin–orbit coupling, a narrow gap in r²SCAN+rVV10 of a compound of Sb, Te, Hg or Tl can be too wide as well as too narrow."], "caution": "Some of these results are doubtful; see the notes after them.", "values": {"host_band_gap_eV": 0.86, "stable_charges": [0, -1], "transition_levels": [{"charges": "0/-1", "above_valence_band_eV": 0.55, "below_conduction_band_eV": 0.31}], "formation_energy_with_fermi_level_at_valence_band_top_eV": {"0": 2.39, "-1": 2.94, "-2": 4.03}, "formation_energy_with_fermi_level_in_mid_gap_eV": 2.39, "growth_for_these_energies": {"favours_the_defect": "most", "chemical_potentials_from_elements_at_0_K_eV": {"Se": -0.93}, "in_equilibrium_with": ["the phases into which the crystal would decompose, in its place", "elemental W", "solid WMoSe₄ from the Materials Project", "solid MoSe₂ from the Materials Project"]}, "opposite_growth": {"chemical_potentials_from_elements_at_0_K_eV": {"Se": -0.66}, "in_equilibrium_with": ["the phases into which the crystal would decompose, in its place", "elemental Te", "solid MoTe₂ from the Materials Project", "solid MoSe₂ from the Materials Project"], "adds_to_formation_energy_eV": 0.27}, "unpaired_electrons": {"0": 0, "-1": 1}, "capture_of_a_carrier": {"charge_before": -1, "captures": "hole", "zero_phonon_line_eV": 0.55, "relaxation_energy_eV": 0.1, "mean_phonon_energy_meV": 19, "huang_rhys_factor": 5.1, "classical_barrier_to_nonradiative_capture_eV": 0.52, "emission_peak_if_radiative_eV": 0.45, "emission_width_at_300_K_eV": 0.17}}, "structure": {"cell": {"a": 3.375, "c": 20.897}, "sites": [["W", "1a", 0, 0, 0], ["Mo", "1b", "1/3", "2/3", 0.3109], ["Mo", "1b", "1/3", "2/3", 0.6703], ["Te", "1a", 0, 0, 0.5813], ["Te", "1a", 0, 0, 0.7593], ["Se", "1a", 0, 0, 0.2327], ["Se", "1a", 0, 0, 0.3891], ["Se", "1b", "1/3", "2/3", 0.0784], ["Se", "1b", "1/3", "2/3", 0.9215]], "relaxed_in": "r²SCAN+rVV10", "starting_structure": "a calculated one from the Alexandria database"}, "ground_state": {"method": "r²SCAN+rVV10", "program": "our DFT code", "energy_above_hull_meV_per_atom": 39, "magnetic_order": "none"}, "notes_on_the_results": {"notes": ["Charges from +2 to −2 were calculated, in a supercell of 81 atoms whose images lie 10.1 Å apart. There, at one mean-value k-point, away from Γ, VASP relaxed eleven defect structures with PBEsol, and then, with r²SCAN+rVV10, the best at each charge that the defect held. A relaxation stops, often at its first step in the second functional, once it is predicted to gain under 4 meV more in the first or 8 meV in the second, and that gain is counted. One that runs out of steps may have up to 50 meV left. The size correction (after Kumagai and Oba) uses a static permittivity taken as 6.2 to 17.3 by axis. In our DFT code's perturbation theory with r²SCAN a polar vibration is too near zero in frequency to fix the permittivity, and that vibration is taken as real and very soft. Of three sites it is on the one that is lowest at a charge of +2, by 0.08 and 0.37 eV in PBEsol. Its other charges were started only there, and on another site its levels may differ. Of the four sites that Se has, only three were calculated.", "Aligned by the mean electrostatic potential, HSE06's valence-band top lies 0.14 eV below r²SCAN+rVV10's, and its conduction-band bottom 0.10 eV above r²SCAN+rVV10's, whose gap is 0.61 eV with the supercell's settings. These values leave out spin–orbit coupling, which narrows the ground state's gap by 0.05 eV. Unless it is said below, a deep level stays put while those edges move, so its depth changes by that edge's shift.", "At a charge of 0, its 3 nearest Mo (at first 2.54 Å away) move about 0.05 Å inwards. At a charge of −1, with one unpaired electron and 86% of the atoms' spin on three Mo, its 3 nearest Mo (at first 2.54 Å away) move by under 0.05 Å on average.", "These energies put the crystal 39 meV per atom above its competing phases of other formulas, so it is taken as level with them, which narrows the chemical potentials' range or fixes them.", "At a charge of −1 the defect can capture a hole from the valence-band top, which frees 0.55 eV. The atoms then move, by 1.4 amu^½ Å in mass-weighted distance, and give 0.10 eV to phonons, so the emission peaks at 0.45 eV. By the forces that set off that motion, the phonons' mean energy is 19 meV, and so the Huang–Rhys factor is 5.1. That makes the band 0.10 eV wide at half its height in the cold, and 0.17 eV at 300 K. The two states' parabolas cross 0.52 eV up, which is the classical barrier to capture without light. Any error in HSE06's gap passes into these energies. Stiff modes rule the phonons' mean energy, so the Huang–Rhys factor is a lower bound. In our tests in GaN, this method's emission peaks were 0.15 to 0.9 eV too low."]}, "run_times": {"this_property": ["Our DFT code, r²SCAN single point, 2 runs (9 atoms): 12 s (98 k-points) and 15 s (242 k-points) on 4 vCPUs (AMD EPYC).", "Our DFT code, r²SCAN single point with band energies, 3 runs (9 atoms, 144 k-points): from 14 s (bands at 25 k-points) to 32 s (bands at 102 k-points) on 4 vCPUs, summing to 68 s.", "Our DFT code, HSE06 single point with band energies (9 atoms, 144 k-points, bands at 4 k-points): 3.8 min on 16 vCPUs (Intel Xeon).", "Our DFT code, HSE06 single point (9 atoms, 144 k-points): 1.9 min on 16 vCPUs (Intel Xeon).", "Our DFT code, r²SCAN DFPT Γ-point phonons, permittivity and Born charges with their ground state (9 atoms, 242 k-points, 1,296-point k-mesh for the field's response in a reduced basis): 17 min on 16 vCPUs (Intel Xeon).", "pydefect, finite-size charge corrections, 12 runs: 2 to 4 s each on 4 vCPUs (AMD EPYC), summing to 38 s.", "Its runs, timed or not, include those on the perfect crystal, and any on an element, but not those behind its hull of competing phases."]}}